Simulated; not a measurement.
{"formula": "Ca2RhZn3Ge4", "space_group": "P-4m2", "property": "orbital make-up of the electronic states", "method": {"name": "r²SCAN, with Löwdin's projections of the states", "program": "our DFT code", "known_error": "In our tests on 61 crystals, our DFT code and VASP agreed within 0.05 eV on a centre and 1 point on a share nine times in ten, but another choice of orbitals often changes a share by 10 to 60% of itself, and typically moves a centre by 0.1 eV, or by 0.3 for an early metal's d and 0.7 for a metal's p."}, "notes": ["Our DFT code projects the states on free atoms' orbitals, made orthogonal by Löwdin's method, and our own script averages over energy, so counts and shares are approximate.", "A shell's centre is the mean energy of the middle 80% of its filled states, over all its element's atoms, and its marks are the means around their 10% and 90% points. Its count includes its share of the bonds, so a formally empty shell has one too.", "In our tests against measurement (in arXiv:1505.05245 and arXiv:2007.11150), r²SCAN put the d states of Zn and Cd 1.6 to 3.2 eV too high.", "Energies are from the Fermi level, and states are counted down to −12 eV, or −17 for Zn 3d, Ge 4s and Ge 4p. A shell may have gaps between its marks, so its centre is a mean and needn't be a level. Weight in a distant band can pull a mark far out, and the centre too.", "Densities of states are of both spins, and are converged to about 5%, except beside narrow peaks and in dips. Those at the Fermi level are averaged over about 0.1 eV, so beside a steep edge they take in its tail.", "The rest of the states lies in shells that aren't named, such as most elements' outer s, or in no orbital, as between the atoms. Most metals' empty p shells aren't projected on, so their neighbours' counts and shares take in part of that weight.", "The empty d shell of Ca is projected on for the shares, and not for the counts.", "The d shell of Ca is wide enough to take in part of the neighbours' states, so its weight at the Fermi level can be too high."], "values": {"filled_shells": {"Rh 4d": {"electrons_per_atom": 8.5, "centre_eV": -2.4, "lower_mark_eV": -4.2, "upper_mark_eV": -0.6}, "Zn 3d": {"electrons_per_atom": 9.9, "centre_eV": -7.87, "lower_mark_eV": -8.3, "upper_mark_eV": -7.4}, "Ge 4s": {"electrons_per_atom": 1.7, "centre_eV": -8.8, "lower_mark_eV": -11.2, "upper_mark_eV": -3.3}, "Ge 4p": {"electrons_per_atom": 3.5, "centre_eV": -3.27, "lower_mark_eV": -7.2, "upper_mark_eV": -0.7}}, "states_at_the_fermi_level_per_eV_per_atom": 0.36, "mean_states_per_eV_per_atom_in_ranges_from_the_fermi_level": {"−1.5 to 0 eV": 0.43, "−0.3 to 0 eV": 0.4, "0 to 0.3 eV": 0.36, "0 to 1.5 eV": 0.26}, "shares_at_the_fermi_level_percent": {"Ge 4p": 41, "Rh 4d": 24, "Ca 3d": 14, "Ge 4s": 6, "Zn 3d": 1, "the rest": 12}, "states_at_the_fermi_level_per_eV_per_atom_of_its_element": {"Ca 3d": 0.26, "Rh 4d": 0.88, "Zn 3d": 0.015, "Ge 4s": 0.055, "Ge 4p": 0.37}}, "structure": {"cell": {"a": 4.195, "c": 10.611}, "sites": [["Ca", "2g", 0, 0.5, 0.2429], ["Rh", "1a", 0, 0, 0], ["Zn", "1b", 0.5, 0.5, 0], ["Zn", "2g", 0, 0.5, 0.6394], ["Ge", "1c", 0.5, 0.5, 0.5], ["Ge", "1d", 0, 0, 0.5], ["Ge", "2g", 0, 0.5, 0.8699]], "relaxed_in": "r²SCAN", "starting_structure": "a calculated one from the Alexandria database"}, "ground_state": {"method": "r²SCAN", "program": "our DFT code", "energy_above_hull_meV_per_atom": 87, "magnetic_order": "none"}, "notes_on_the_results": {"notes": ["Within 1.5 eV of the Fermi level the density of states, per eV and atom and averaged over about 0.1 eV, is highest (0.53) at −0.90 eV. Within 1.5 eV of the Fermi level it is lowest (0.14) at +0.80 eV."]}, "run_times": {"this_property": ["Our DFT code, r²SCAN single point with density of states, 2 runs (10 atoms, 324 k-points, 1,792-point k-mesh for the density of states): 33 to 38 s each on 16 vCPUs (AMD EPYC).", "Of these, the runs added for the analysis of the shells (methods run: r²SCAN) used 8.8 vCPU-minutes.", "Of these, the runs added for the analysis of the Fermi level (methods run: r²SCAN) used 10 vCPU-minutes.", "A calculation may also rest on runs that weren't added for it."]}}